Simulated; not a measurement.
{"title": "Selective deposition: MoO₂Cl₂ [dichlorodioxomolybdenum] on a layer of the inhibitor SiMe₃(OMe) [methoxytrimethylsilane] on bare Mo(110)", "layer": {"each_molecule_binds_by": "SiMe₃(OMe) → SiC₄H₁₁O* + ½ H₂", "molecules_in_the_full_cell": 4, "molecules_per_nm2": 2.6, "note": "The layer is taken as given here, whether or not it would form and last at a process's temperature."}, "notation": "A star marks what is bound to the surface, and an inhibitor's group is written as its formula in square brackets.", "series": [{"series": "Selective deposition: MoO₂Cl₂ [dichlorodioxomolybdenum] on a layer of SiMe₃(OMe) [methoxytrimethylsilane] on each surface", "what_changes": "the surface"}, {"series": "Selective deposition: each precursor on a layer of SiMe₃(OMe) [methoxytrimethylsilane] on bare Mo(110)", "what_changes": "the precursor"}, {"series": "Selective deposition: MoO₂Cl₂ [dichlorodioxomolybdenum] on a layer of each inhibitor on bare Mo(110)", "what_changes": "the inhibitor"}], "method": {"slab": "The slab was cut from the bulk crystal, with 4 atomic layers. The lowest 2 are held at the bulk's places. Its pattern was then repeated in a wider cell. Learned potentials proposed the layer's packing. For this record DFT relaxed all but the 44 held atoms of the slab's 156 (Mo₈₈Si₄C₁₆H₄₄O₄), in a periodic cell of 12.96 by 13.34 Å at 117° (1.54 nm²) that is 27.5 Å high. Those atoms and that height are the full layer's.", "dft": "Plane-wave PAW DFT, with a cutoff of 540 eV (around which the plane waves fade out), a 2×2 mesh of k-points shifted from Γ by 0.5 and 0.5 of a step, Gaussian smearing of 0.2 eV and a dipole correction. Each gas is one molecule in a box, at the same cutoff. Structures were converged on r²SCAN+rVV10's own forces, to 0.05 eV/Å, or at worst 0.1, unless a doubt says otherwise, by our optimiser, in which a learned potential only chooses the next point. Each energy is then a single point with a search for lower electronic states, magnetic ones included. The values in optB88-vdW and rev-vdW-DF2 are such single points on r²SCAN+rVV10's structures, and not those methods' own minima or saddles.", "search": "The structures were proposed by the potential PET-MAD (PET-MAD-S 1.6, learned from r²SCAN without spin), with D3(BJ) added. For binding, the whole precursor was dropped on the layer from up to 32 starts, and the lowest were briefly annealed with the layer. A reaction's own start counts as bound too, unless the potential's way in to it has a hump that would hinder it. A lower start behind such a hump is noted, or listed as a reaction if it binds by over 1.8 eV. Each search's energies count from the lowest, in DFT, of a few forms of the layer alone, among them any lower one that it had itself made. These reactions were searched, unless a note says otherwise: the sort that is fastest on the clean face and up to two others, at the roomiest places that the layer leaves, and the likeliest of a few sorts of attack on the inhibitor. For each, the precursor was lowered into the layer from up to 32 starts, held with its bonds half made, and annealed. The lowest structures were climbed to saddles, or scanned along those bonds. Where the top was low, the precursor was also drawn back out by stages, to look for a higher point on its way in. DFT then converged the best path's top and its products, but didn't follow the path between them. A saddle has a negative curvature in DFT along the reacting bonds, and may have soft unstable motions besides. Where none was reached, the top is a structure that springs held, without the springs' energy, which can lie above or below the true saddle. Where the way in has a top too, the values are for the one whose free energy at 500 K is estimated to be higher, and each rate takes whichever is higher by its own method and temperature. A second learned potential also annealed some of the best structures, and its structure is used where DFT found that clearly lower. A lower pose or path, or another reaction altogether, may exist.", "states": "All of these are r²SCAN+rVV10's, unless a key names another method. An atom's number is its place in the cell, and a bonded neighbour is any atom within about 1.3 times the sum of the covalent radii, which at a saddle can be a mere contact. Energies count from the surface before the step, with any arriving gas far away. Atoms' moments are Hirshfeld's. The dipole is the whole cell's, and is positive where its positive end is on top. The room above a site is the mean distance to the inhibitors' nearest heavy atom from points 1.5, 3 and 4.5 Å above it, each counted up to 6 Å. Positions are those of the precursor and the atoms that hold it, with the vacuum along +z.", "rates": "Rates are by transition-state theory, from each named method's energies on r²SCAN+rVV10's structures, with a value for each temperature. The spread is the range of the methods' logarithms. rev-vdW-DF2 and optB88-vdW are close kin, so their agreement shows little. Gases are ideal, with their translation, rigid rotation, symmetry number and spin. Vibrations from the clean face are r²SCAN+rVV10's harmonic ones for the same sort of state without the inhibitor, so they leave out any entropy that crowding takes. Estimated vibrations come from a rule of ours, which turns a gas's rigid motions into soft vibrations and is fitted to calculated ones, so their prefactors are only typical ones. On 919 calculated states, most of them outside that fit, it misses the free energy's thermal part by 12% on average (about 13-fold in a rate at 280 °C), and by far more with bulky ligands, so it's shifted to match a like calculated state where there is one. Every site is taken to cover 0.2 nm², to match the calculated one, to ignore its neighbours and to trap each molecule that strikes it while it's empty. Desorption follows from that by detailed balance. “At once” marks a constant over kT/h, about 10¹³ s⁻¹, where this theory fails and no spread is given. A reaction's rate is how fast an unreacted site is converted for good, if that were its only reaction. A product can fall back until its by-product leaves, or until a further step uses it up, which is assumed to take a second. Only the time that a site spends unreacted is counted, so a rate can exceed that step's. A reaction with no barrier, whose product lies below the bound molecule, is taken straight from the gas, with no wait as that molecule, so its rate is an upper limit. The rate includes the wait for a molecule, so it can't exceed the collisions, and methods that all reach that limit may still differ on the barrier. Tunnelling, other conformers and a weakly bound molecule's free gliding are left out, so the spread isn't the whole error. These are single steps on an ideal face, and not rates of growth."}, "known_errors": ["This method's transition states missed our check against measurements: r²SCAN+rVV10 put 18 of 19, mostly of small molecules on silicon and metals, lower against the gas than experiments do, and was off by 0.38 eV on average (76% of their mean size, or 3.7 decades in a rate at 250 °C), and rev-vdW-DF2 by 0.30 eV (59%). A second check judged r²SCAN+rVV10's mean errors by pass marks that we fixed beforehand. Its measurements are mostly of small molecules, and its desorptions mostly of weakly bound ones, near 200 K. The 55 free-energy barriers to desorption from metals were 22% off, mostly too high, which passes, but is no better than guessing one value for all (rev-vdW-DF2 was 30% off, mostly too low, and misses). Without Au and Ag r²SCAN+rVV10's error is 32%, which would miss. The 31 on bare oxides and graphite were 18% off, which passes (rev-vdW-DF2 was 29% off, and misses). The 20 prefactors of desorption were 1.5 decades off, mostly too high, which only just passes, but is no better than guessing one value for all. The 16 free-energy barriers to a first reaction on metals were 26% off, mostly too low, which misses (rev-vdW-DF2 was 26% off, mostly too low, and misses). The 14 free-energy barriers to a layer's decomposition on metals were 51% off, mostly too high, which misses, and is no better than guessing one value for all (rev-vdW-DF2 was 50% off, and misses). The worst was four times too high, in a perfect layer that left its fragments no free site, and 3 more layers gave no value. The 10 chances that a precursor reacts at a collision were 4.2 decades off, too high in 8, which misses, and is no better than guessing one value for all (rev-vdW-DF2 was 4.0 decades off, too high in 8, and misses). About half of those references are our estimates from the dose that saturates a face, whereas the calculation is for its best site. The 12 chances that H₂ or CH₄ reacts at a collision with a metal were 1.6 decades off, too high in 12, which passes (rev-vdW-DF2 was 1.0 decades off, too high in 10, and passes). The 43 full layers' densities were 27% off, which misses. On metals the outcome was right for 42 of 43 molecules that react on heating, and 18 of 27 that leave whole, which misses. Another 5 of its slowest cases hadn't ended. No rate was checked for a precursor of Mo, Ru or Hf, on a native oxide, or for any precursor on a layer.", "The layer is one packing in a small periodic cell, on an ideal slab, and a missing molecule repeats in every cell. A real layer has a range of gaps, and boundaries and dirt, and can spread aside to make room. A co-reactant can also change it, as by hydrolysing a silane's remaining ligands. So these numbers don't say whether a real film grows. No barrier in a layer has been checked against a measurement.", "Forty cases on layers were searched again, from another seed and with twice the effort. In r²SCAN+rVV10, 76 bound states moved by 0.06 eV on average (5% of the binding), and three were lower by 0.2 to 0.9 eV. 126 reactions' tops moved by 0.15 eV (13% of their mean distance from the gas's level): 12 were lower by 0.2 to 1.3 eV, and 14 higher by 0.2 to 1.0. So the fastest rate at 250 °C moved over a hundredfold on 17 of 75 faces. Both searches share their potentials and their rules for sites, and can miss the same path.", "Outside the rates, energies are electronic ones, extrapolated to no smearing, with no zero-point, thermal or entropy terms and no spin–orbit coupling. They hold for this slab and coverage, and the slab's size wasn't varied for this case.", "These are calculated steps on ideal slabs, and no forecast of whether or where a film grows, even where the methods agree. A rule that we built on such steps called 22 of 50 published cases of selective deposition rightly (44%), where always saying “no selectivity” gets 25."], "on_the_full_layer": {"the_layer_alone": {"room_above_the_roomiest_site_Å": 2.6, "work_function_eV": 2.72, "dipole_e_Å": 1.82}, "binding": {"value": {"quantity": "adsorption energy of the whole precursor, which is negative where it binds", "eV": {"r²SCAN+rVV10": -4.6, "optB88-vdW": -4.17, "rev-vdW-DF2": -4.09}, "agreement": "The slab's 3 methods with dispersion agree on the sign, and span 0.51 eV, or 11% of r²SCAN+rVV10's value."}, "held_by": "bonding of its Mo to the face's Mo, bonding of its O to the face's Mo and bonding of its Cl to the face's Mo", "shortest_distances_Å": {"its O to the face's Mo": 2.0, "its Mo to the face's Mo": 2.57}, "height_of_its_Mo_above_the_undisturbed_layer's_highest_heavy_atom_Å": -3.0, "bader_charge_of_the_bound_molecule_e": -2.03}, "reactions": [{"sort": "scission of its Mo–Cl bond", "equation": "MoO₂Cl₂ → MoO₂Cl* + Cl*", "outcome": "DFT converged a saddle. On the way in between the inhibitors, the potential found no hump that lay above both its own top of the reaction and a level 1.1 eV under the gas.", "doubts": ["Some of these results are doubtful; see the notes after them."], "values": [{"quantity": "energy of the saddle, from the layer and the gas apart", "eV": {"r²SCAN+rVV10": -4.53, "optB88-vdW": -4.11, "rev-vdW-DF2": -4.04}, "agreement": "The slab's 3 methods with dispersion agree on the sign, and span 0.49 eV, or 11% of r²SCAN+rVV10's value."}, {"quantity": "barrier, from the bound precursor to the saddle", "eV": {"r²SCAN+rVV10": 0.07, "optB88-vdW": 0.06, "rev-vdW-DF2": 0.04}, "agreement": "The slab's 3 methods with dispersion span 0.03 eV, about a value near zero."}, {"quantity": "reaction energy with all the products on the surface, from the layer and the gas apart", "eV": {"r²SCAN+rVV10": -4.89, "optB88-vdW": -4.55, "rev-vdW-DF2": -4.42}, "agreement": "The slab's 3 methods with dispersion agree on the sign, and span 0.47 eV, or 10% of r²SCAN+rVV10's value."}], "states": [{"state": "the reaction's top", "energy_eV": -4.53, "lengths_Å": {"Mo157–Cl160": 2.8, "Mo157–Mo72": 2.61, "Cl160–Mo72": 2.52}, "height_of_its_Mo_above_the_undisturbed_layer's_highest_heavy_atom_Å": -3.1, "bonded_neighbours_Å": {"Mo72": "Cl160 2.52, 11 Mo at 2.61 to 3.32", "Mo157": "O159 1.88, O158 2.05, Cl161 2.41, Cl160 2.80, Mo69 2.56, Mo72 2.61, Mo68 2.89, Mo73 2.94", "Cl160": "Mo72 2.52, Mo71 2.56, Mo157 2.80"}, "bader_charges_e": {"Mo72": 0.16, "Mo157": 1.29, "Cl160": -0.66}, "moments_muB": {"cell": 0.29, "Mo72": -0.02, "Mo157": 0.25, "Cl160": 0.02}, "work_function_eV": 3.31, "dipole_e_Å": 1.31}, {"state": "the products on the surface", "energy_eV": -4.89, "lengths_Å": {"Mo157–Cl160": 3.55, "Mo157–Mo72": 2.56, "Cl160–Mo72": 2.61}, "height_of_its_Mo_above_the_undisturbed_layer's_highest_heavy_atom_Å": -3.1, "bonded_neighbours_Å": {"Mo72": "11 Mo at 2.56 to 3.20, Cl160 2.61", "Mo157": "O159 1.85, O158 2.09, Cl161 2.39, Mo69 2.47, Mo72 2.56, Mo73 2.86, Mo68 3.04", "Cl160": "Mo76 2.48, Mo71 2.50, Mo72 2.61"}, "bader_charges_e": {"Mo72": 0.17, "Mo157": 1.14, "Cl160": -0.66}, "work_function_eV": 3.35, "dipole_e_Å": 1.28}], "positions_Å": {"the reaction's top": "Mo68 4.27 11.33 12.65; Mo69 3.86 8.48 12.63; Mo71 1.90 13.47 12.63; Mo72 1.48 10.81 12.52; Mo73 1.11 8.12 12.76; Mo87 6.50 9.27 12.67; Mo157 2.75 9.77 14.56; O158 4.74 9.82 14.05; O159 1.40 8.47 14.67; Cl160 1.20 12.10 14.67; Cl161 3.14 10.07 16.91"}, "notes_on_the_results": {"doubts": ["Its saddle wasn't followed down to the reactants and the products."]}}], "not_searched": ["No further reaction was searched, since in the learned potential the precursor reacts freely with the face itself."], "note_on_the_rates": "The bound precursor hardly leaves at these temperatures, so its metal is taken up however slowly it then reacts.", "rates": {"celsius": [250, 400, 550], "gas_pressure_Pa": 10, "log10_collisions_with_a_site_per_second": [4.2, 4.2, 4.1], "the_whole_molecule": {"vibrations": "estimated", "entropy_of_adsorption_J_per_mol_K_at_400_C_and_1_bar": -196, "desorption": {"log10_prefactor_per_second_at_400_C": 18.2, "arrhenius_activation_energy_eV_at_400_C": {"r²SCAN+rVV10": 4.49, "rev-vdW-DF2": 3.97, "optB88-vdW": 4.05}, "log10_rate_constant_per_second": {"r²SCAN+rVV10": [-25.1, -15.4, -9.3], "rev-vdW-DF2": [-20.2, -11.6, -6.2], "optB88-vdW": [-20.9, -12.2, -6.7], "spread": [4.9, 3.8, 3.1]}}, "log10_share_of_sites_taken_if_it_did_not_react": {"r²SCAN+rVV10": [0.0, 0.0, 0.0], "rev-vdW-DF2": [0.0, 0.0, 0.0], "optB88-vdW": [0.0, 0.0, 0.0], "spread": [0.0, 0.0, 0.0]}}, "reactions": [{"equation": "MoO₂Cl₂ → MoO₂Cl* + Cl*", "note": "By r²SCAN+rVV10 at 250 °C its product mostly falls back, so its rate rests on the assumed further step, and would be higher if that is quicker.", "vibrations": "from the clean face and estimated", "over_its_transition_state_from_the_bound_molecule": {"log10_prefactor_per_second_at_400_C": 13.2, "arrhenius_activation_energy_eV_at_400_C": {"r²SCAN+rVV10": 0.12, "rev-vdW-DF2": 0.1, "optB88-vdW": 0.11}, "log10_rate_constant_per_second": {"r²SCAN+rVV10": [12.0, 12.3, 12.5], "rev-vdW-DF2": [12.2, 12.5, 12.6], "optB88-vdW": [12.1, 12.4, 12.5], "spread": [0.2, 0.2, 0.1]}}, "log10_reverse_rate_constant_per_second": {"r²SCAN+rVV10": [9.2, 10.1, 10.7], "rev-vdW-DF2": [9.1, 10.0, 10.6], "optB88-vdW": [8.4, 9.5, 10.2], "spread": [0.8, 0.6, 0.5]}, "log10_rate_of_first_reaching_its_product_per_site_per_second": {"r²SCAN+rVV10": [4.2, 4.2, 4.1], "rev-vdW-DF2": [4.2, 4.2, 4.1], "optB88-vdW": [4.2, 4.2, 4.1], "spread": [0.0, 0.0, 0.0]}, "log10_rate_per_site_per_second": {"r²SCAN+rVV10": [2.8, 2.2, 1.8], "rev-vdW-DF2": [3.1, 2.4, 2.0], "optB88-vdW": [3.6, 2.9, 2.3], "spread": [0.8, 0.7, 0.5]}}]}}, "on_the_layer_with_one_molecule_missing": {"the_layer_alone": {"room_above_the_roomiest_site_Å": 3.7, "work_function_eV": 3.02, "dipole_e_Å": 1.58}, "binding": {"value": {"quantity": "adsorption energy of the whole precursor, which is negative where it binds", "eV": {"r²SCAN+rVV10": -5.52, "optB88-vdW": -5.11, "rev-vdW-DF2": -5.02}, "agreement": "The slab's 3 methods with dispersion agree on the sign, and span 0.50 eV, or 9% of r²SCAN+rVV10's value."}, "held_by": "bonding of its Mo to the face's Mo, bonding of its O to the face's Mo and bonding of its Cl to the face's Mo", "shortest_distances_Å": {"its Mo to the face's Mo": 2.41}, "height_of_its_Mo_above_the_undisturbed_layer's_highest_heavy_atom_Å": -3.0, "bader_charge_of_the_bound_molecule_e": -2.36}, "reactions": [{"sort": "scission of its Mo–Cl bond", "equation": "MoO₂Cl₂ → MoO₂Cl* + Cl*", "outcome": "No barrier to the change of bonds was calculated, since in the learned potential this path's top lay over 0.4 eV under the gas, and the precursor didn't stay whole at its start.", "values": [{"quantity": "reaction energy with all the products on the surface, from the layer and the gas apart", "eV": {"r²SCAN+rVV10": -5.49, "optB88-vdW": -5.05, "rev-vdW-DF2": -4.99}, "agreement": "The slab's 3 methods with dispersion agree on the sign, and span 0.50 eV, or 9% of r²SCAN+rVV10's value."}], "states": [{"state": "the products on the surface", "energy_eV": -5.49, "lengths_Å": {"Mo140–Cl144": 3.6, "Mo140–Mo71": 2.98, "Cl144–Mo84": 2.53}, "height_of_its_Mo_above_the_undisturbed_layer's_highest_heavy_atom_Å": -3.0, "bonded_neighbours_Å": {"Mo71": "O141 2.17, Cl144 2.65, 11 Mo at 2.71 to 3.24", "Mo84": "Cl144 2.53, 10 Mo at 2.65 to 3.14", "Mo140": "O142 1.94, O141 2.03, Cl143 2.33, Mo88 2.34, Mo68 2.70, Mo71 2.98, Mo86 3.42", "Cl144": "Mo84 2.53, Mo75 2.60, Mo71 2.65"}, "bader_charges_e": {"Mo71": 0.39, "Mo84": 0.14, "Mo140": 1.2, "Cl144": -0.68}, "work_function_eV": 3.33, "dipole_e_Å": 1.29}]}, {"sort": "the reaction of a pose as DFT relaxed it", "equation": "MoO₂Cl₂ → its products* (Mo–Cl parted)", "outcome": "A pose that the learned potential had reached from the gas, with springs keeping the precursor whole, reacted as DFT relaxed it. No barrier before that pose was searched for.", "values": [{"quantity": "reaction energy with all the products on the surface, from the layer and the gas apart", "eV": {"r²SCAN+rVV10": -5.71, "optB88-vdW": -5.27, "rev-vdW-DF2": -5.2}, "agreement": "The slab's 3 methods with dispersion agree on the sign, and span 0.51 eV, or 9% of r²SCAN+rVV10's value."}], "states": [{"state": "the products on the surface", "energy_eV": -5.71, "height_of_its_Mo_above_the_undisturbed_layer's_highest_heavy_atom_Å": -3.1, "bonded_neighbours_Å": {"Mo140": "O142 2.01, O141 2.15, Mo71 2.28, Mo88 2.60, Mo84 3.04, Mo68 3.28, Cl143 2.50, Cl144 2.59"}, "bader_charges_e": {"Mo140": 1.08}, "work_function_eV": 3.17, "dipole_e_Å": 1.42}], "positions_Å": {"the products on the surface": "Mo68 10.30 -0.51 12.68; Mo72 7.56 -1.11 12.72; Mo75 5.72 3.75 12.60; Mo79 11.08 4.87 12.66; Mo84 8.39 4.31 12.78; Mo88 10.75 2.16 12.68; Mo140 8.89 1.84 14.47; O141 9.98 3.64 14.02; O142 10.58 0.79 14.27; Cl143 7.92 -0.34 15.23; Cl144 7.12 3.66 15.01"}}], "not_searched": ["No further reaction was searched, since in the learned potential the precursor reacts freely with the face itself."], "note_on_the_rates": "The bound precursor hardly leaves at these temperatures, so its metal is taken up however slowly it then reacts.", "rates": {"celsius": [250, 400, 550], "gas_pressure_Pa": 10, "log10_collisions_with_a_site_per_second": [4.2, 4.2, 4.1], "the_whole_molecule": {"vibrations": "estimated", "entropy_of_adsorption_J_per_mol_K_at_400_C_and_1_bar": -196, "desorption": {"log10_prefactor_per_second_at_400_C": 18.2, "arrhenius_activation_energy_eV_at_400_C": {"r²SCAN+rVV10": 5.41, "rev-vdW-DF2": 4.91, "optB88-vdW": 5.0}, "log10_rate_constant_per_second": {"r²SCAN+rVV10": [-34.0, -22.3, -15.0], "rev-vdW-DF2": [-29.1, -18.6, -11.9], "optB88-vdW": [-30.0, -19.2, -12.4], "spread": [4.9, 3.7, 3.1]}}, "log10_share_of_sites_taken_if_it_did_not_react": {"r²SCAN+rVV10": [0.0, 0.0, 0.0], "rev-vdW-DF2": [0.0, 0.0, 0.0], "optB88-vdW": [0.0, 0.0, 0.0], "spread": [0.0, 0.0, 0.0]}}, "reactions": [{"equation": "MoO₂Cl₂ → MoO₂Cl* + Cl*", "note": "No barrier was found on the path to its product. By r²SCAN+rVV10 at 250 °C its product mostly falls back, so its rate rests on the assumed further step, and would be higher if that is quicker, as when its parts move apart on the metal or one of them desorbs.", "vibrations": "from the clean face and estimated", "log10_rate_per_site_per_second_if_it_were_the_only_reaction": {"r²SCAN+rVV10": [-0.3, -0.2, -0.2], "rev-vdW-DF2": [-0.3, -0.2, -0.2], "optB88-vdW": [-0.5, -0.4, -0.3], "spread": [0.2, 0.2, 0.1]}}, {"equation": "MoO₂Cl₂ → its products* (Mo–Cl parted)", "note": "No barrier was found on the path to its product, so its rate is an upper limit.", "vibrations": "estimated", "log10_chance_that_a_colliding_molecule_reacts_before_it_leaves": {"r²SCAN+rVV10": [0.0, 0.0, 0.0], "rev-vdW-DF2": [0.0, 0.0, 0.0], "optB88-vdW": [0.0, 0.0, 0.0], "spread": [0.0, 0.0, 0.0]}, "log10_rate_per_site_per_second_if_it_were_the_only_reaction": {"r²SCAN+rVV10": [4.2, 4.2, 4.1], "rev-vdW-DF2": [4.2, 4.2, 4.1], "optB88-vdW": [4.2, 4.2, 4.1], "spread": [0.0, 0.0, 0.0]}}]}}, "run_times": ["annealing of the layer with the learned potential PET-MAD and D3(BJ), 2 runs (139 to 156 atoms): 632 to 1,004 s each on 16 vCPUs (AMD EPYC, Intel Xeon).", "search for the precursor's poses on the layer with the learned potential PET-MAD and D3(BJ), 2 runs (144 to 161 atoms): 663 to 767 s each on 16 vCPUs (AMD EPYC).", "search for the precursor's reaction in the layer with the learned potential PET-MAD and D3(BJ), 2 runs (144 to 161 atoms): 1,801 to 2,778 s each on 16 vCPUs (AMD EPYC, Intel Xeon).", "r²SCAN+rVV10 relaxation of a molecule in the DFT code, with the learned potential PET-MAD choosing the steps (5 atoms): 22 s on 8 vCPUs (AMD EPYC).", "r²SCAN+rVV10 single point of a molecule in the DFT code, with a search for lower electronic states (5 atoms): 33 s on 8 vCPUs (AMD EPYC).", "r²SCAN+rVV10 relaxation, with the learned potential PET-MAD choosing the steps, 11 runs (139 to 161 atoms): 75 to 567 s each on 16 vCPUs (AMD EPYC, Intel Xeon).", "anneals by molecular dynamics, and relaxations with a learned potential, and not DFT, 3 runs (144 to 161 atoms): 67 to 182 s each on one shared H100.", "r²SCAN+rVV10 single point, with a search for lower electronic states, 8 runs (139 to 161 atoms): 889 to 4,552 s each on 16 vCPUs (AMD EPYC, Intel Xeon).", "r²SCAN+rVV10 search for a saddle in the DFT code, with the learned potential PET-MAD choosing the steps, 2 runs (161 atoms): 1,119 to 1,335 s each on 16 vCPUs (AMD EPYC).", "rev-vdW-DF2 single point, with a search for lower electronic states, 6 runs (139 to 161 atoms): 436 to 968 s each on 16 vCPUs (AMD EPYC, Intel Xeon).", "optB88-vdW single point, with a search for lower electronic states, 6 runs (139 to 161 atoms): 579 to 1,281 s each on 16 vCPUs (AMD EPYC, Intel Xeon).", "rev-vdW-DF2 single point of a molecule in the DFT code, with a search for lower electronic states (5 atoms): 16 s on 8 vCPUs (AMD EPYC).", "optB88-vdW single point of a molecule in the DFT code, with a search for lower electronic states (5 atoms): 15 s on 8 vCPUs (AMD EPYC).", "rev-vdW-DF2 single point, with a search for lower electronic states, 2 runs (144 to 161 atoms): 194 to 272 s each on 32 vCPUs (AMD EPYC, Intel Xeon).", "optB88-vdW single point, with a search for lower electronic states, 2 runs (144 to 161 atoms): 564 to 813 s each on 32 vCPUs (Intel Xeon)."]}